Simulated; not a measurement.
{"formula": "Co2(SeO3)F2", "space_group": "Pnma", "property": "band gap and magnetic moments under pressure", "method": {"name": "r²SCAN+U (U = 2.3 eV on Co), from cells of slightly less and more volume with the shape and atoms relaxed, at 0 K", "program": "dft", "known_error": "In our tests of r²SCAN on nine mostly stiff crystals without moments, the gap's dE/d ln V was on average 1.0 eV from the measured one and its dE/dP 7 meV per GPa, though a soft crystal's error per GPa can be many times that, and those tests say nothing of a magnet's slopes."}, "notes": ["The remaining notes are on the crystal's structure and ground state.", "In our tests on oxides, the gap in r²SCAN with a U missed measured ones by 0.5 eV on average, and was about as often too wide as too narrow.", "r²SCAN+U can choose the wrong magnetic order, or give one to a crystal that really has none."], "values": {"gap_slope_with_pressure_meV_per_GPa": -15.6, "gap_slope_with_log_volume_eV": 1.25, "least_direct_gap_slope_with_log_volume_eV": 1.32, "log_moment_slope_with_log_volume": 0.04, "hydrostatic_bulk_modulus_GPa": 80.2}, "structure": {"cell": {"a": 7.299, "b": 10, "c": 5.337}, "sites": [["Co", "8d", 0.0927, 0.0651, 0.2469], ["Se", "4c", 0.3162, 0.25, 0.6476], ["O", "4c", 0.164, 0.25, 0.3964], ["O", "8d", 0.0423, 0.6204, 0.0742], ["F", "8d", 0.1584, 0.5456, 0.5739]], "relaxed_in": "r²SCAN+U (U = 2.3 eV on Co)", "starting_structure": "a measured one from the Crystallography Open Database"}, "ground_state": {"method": "r²SCAN+U", "program": "dft", "energy_above_hull_meV_per_atom": 0, "band_gap_eV": 3.71, "magnetic_order": "antiferromagnetic"}, "notes_on_the_results": {"notes": ["With 2% less and more volume (steps of 0.02 in ln V), and the shape and atoms relaxed, in the same magnetic order, the pressure changes by +1.68 and −1.53 GPa, which is a bulk modulus of 80.2 GPa. Each 1% of volume changes a by 0.31%, b by 0.23% and c by 0.47%.", "The r²SCAN+U gap changes by −26 meV when squeezed and by +24 meV when stretched, so dE/d ln V is 1.25 eV and dE/dP is −15.6 meV per GPa.", "The least direct gap changes by −27 meV when squeezed and by +26 meV when stretched, so its dE/d ln V is 1.32 eV and its dE/dP is −16.5 meV per GPa.", "The integral of the spin density's size, which is 0.73 μB per atom, changes by −0.09% when squeezed and by +0.08% when stretched, so d ln m/d ln V is 0.04."]}, "run_times": {"this_property": ["r²SCAN+U relaxation in a fixed cell, 6 runs (32 atoms, 96 k-points, spin-polarised): from 1.8 min (2 steps) to 3.7 min (5 steps) on 16 vCPUs (AMD EPYC), summing to 18 min.", "r²SCAN+U single point with band energies, 3 runs (32 atoms, 96 k-points, bands at 30 k-points, spin-polarised): 70 to 79 s each on 16 vCPUs (AMD EPYC), summing to 3.7 min.", "Together these used 5.9 vCPU-hours."]}}